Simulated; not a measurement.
{"formula": "RbNdP4O12", "space_group": "P2_1/c", "property": "Bader charges", "method": {"name": "r²SCAN, with Bader's analysis of the density", "program": "our DFT code", "known_error": "In our tests on ten compounds of lanthanides with 4f in the core, our DFT code's charge on the lanthanide was 0.03 to 0.08 e higher than VASP's, and no other element's differed by more."}, "notes": ["Sites are numbered by element in the order of the structure's list, and are given only where an element's atoms differ by 0.05 e or more.", "A Bader charge is not an oxidation state: in a salt it's usually smaller, and in an alloy it also counts how the atoms share the space.", "Our own script averages the atoms' charges, and gives any maximum of the density on a bond between two like atoms of a non-metal or metalloid to those atoms.", "The remaining notes are on the crystal's structure and ground state.", "Nd is calculated as trivalent, with its 4f electrons held in the core, so their moment and levels are left out. Its PAW file is pslibrary's, regenerated with an added f projector that was set by agreement with VASP.", "The gap in r²SCAN is usually too narrow, but the 4f levels that are left out, above all Pr's and Tb's, can really lie inside a wide gap, and make the real one narrower still."], "structure": {"cell": {"a": 10.514, "b": 9.092, "c": 12.941, "beta": 125.17}, "sites": [["Rb", "4e", 0.2426, 0.0715, 0.0433], ["Nd", "4e", 0.3157, 0.7271, 0.8158], ["P", "4e", 0.0242, 0.0263, 0.2742], ["P", "4e", 0.1973, 0.6019, 0.0209], ["P", "4e", 0.3197, 0.1726, 0.3588], ["P", "4e", 0.3836, 0.0959, 0.7395], ["O", "4e", 0.0393, 0.5423, 0.8955], ["O", "4e", 0.0664, 0.5843, 0.7133], ["O", "4e", 0.1327, 0.594, 0.3067], ["O", "4e", 0.1527, 0.3449, 0.8357], ["O", "4e", 0.16, 0.7041, 0.0898], ["O", "4e", 0.2616, 0.0522, 0.5949], ["O", "4e", 0.2732, 0.2068, 0.7514], ["O", "4e", 0.301, 0.6538, 0.9852], ["O", "4e", 0.3637, 0.0355, 0.3238], ["O", "4e", 0.4235, 0.2404, 0.4859], ["O", "4e", 0.4238, 0.534, 0.3231], ["O", "4e", 0.4871, 0.6816, 0.7467]], "relaxed_in": "r²SCAN", "starting_structure": "a measured one from the Crystallography Open Database"}, "values": {"mean_charges_e": {"Rb": 0.91, "Nd": 2.41, "P": 3.87, "O": -1.57}, "charges_of_unlike_sites_e": {"O1": -1.59, "O2": -1.55, "O3": -1.55, "O4": -1.61, "O5": -1.55, "O6": -1.61, "O7": -1.6, "O8": -1.55, "O9": -1.55, "O10": -1.55, "O11": -1.55, "O12": -1.55}, "mean_basin_volumes_Å3": {"Rb": 27.3, "Nd": 15.9, "P": 2.9, "O": 16.1}}, "ground_state": {"method": "r²SCAN", "program": "our DFT code", "energy_above_hull_meV_per_atom": 0, "magnetic_order_without_4f_moments": "none"}, "run_times": {"this_property": ["Our DFT code, r²SCAN single point with Bader charges (72 atoms, 36 k-points): 2.2 min on 16 vCPUs (Intel Xeon)."]}}